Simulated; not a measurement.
{"material": "amorphous Sc₀.₇Al₀.₃O₁.₅ on InSb", "family": "amorphous insulators on silicon, germanium and other cubic channels", "design": {"channel": "InSb", "host": "Sc", "guest": "Al", "share": 0.3, "nitrogen": 0}, "what": "one cell of amorphous Sc₀.₇Al₀.₃O₁.₅", "formula": "Al13Sc31O66", "method": "Quenched from the melt with the learned potential PET-MAD, which also gave the vibrations, and relaxed with its cell in r²SCAN (our DFT code). The gap with vibrations is from one snapshot, so its difference from the gap at rest is noisy. A gap is at Γ. It passes over one filled level for every 20 anions, and up to as many empty ones that are spread over fewer than ten atoms. Our DFT code is version 0.2.0, and VASP is version 6.6.1, in our patched build r10. PET-MAD gives forces in two ways, as the gradient of its energy and by a quicker direct prediction, which needn't agree with it. This cell was quenched with the gradient, and the glasses in the method's own check against measurements with the direct forces. The optical permittivity is from r²SCAN in VASP.", "check_against_measurements": {"summary": "This method failed its check, against internal photoemission from one group on 12 channels and photoemission from seven groups on silicon. Between channels, a change in the insulator's conduction edge over the channel's valence edge was 0.68 eV off (root mean square), where 0.5 was allowed and predicting no change gives 0.70. A change of insulator was 0.69 eV off for electrons, against 0.64, and 0.87 for holes, against 0.92. Without silica, both were about twice as far off as predicting no change. Against internal photoemission, the conduction edges of insulators other than silica lay 0.5 eV too low on silicon, on average, and 0.5 eV too high on germanium. Barriers for holes were 0.7 eV too high on average, and Al₂O₃'s and HfO₂'s on silicon 0.9 to 2.3 eV too high. Nine of the alloy channels weren't compared, SiGe among them. The channel's gap, which the barrier for electrons subtracts, is unchecked, as are the density, the permittivity and the bonds.", "properties": {}}, "caveats": ["By our own rule, a cell is partly crystallised if its cations' strongest Bragg peak is over half a perfect crystal's. Glassy ones have 0.15 to 0.4 of it, and some lie between.", "The hybrid's gaps of these glasses can miss those of real films by about 2 eV either way. Silica's is 9.9 eV against a measured 8.9 (Afanas'ev and Stesmans, 2000)."], "quench_ps": 13.8, "partly_crystallised": false, "density_g_cm3": 3.38, "optical_permittivity_zz": 3.64, "gap_ev": {"r2scan": 4.314, "hse06": 5.413, "dielectric_dependent_pbe0": 6.392, "dielectric_dependent_pbe0_with_vibrations": 5.718}, "cations": {"Al": {"anions_around": 4.385, "median_bond_angstrom": 1.784}, "Sc": {"anions_around": 5.613, "median_bond_angstrom": 2.085}}, "largest_force_left_ev_angstrom": 0.033, "structure_from_learned_potential": {"lattice_angstrom": [[11.156, 0.0, 0.0], [0.0, 11.156, 0.0], [0.0, 0.0, 11.156]], "sites_fractional": [["O", 0.8384, 0.7386, 0.3273], ["O", 0.2325, 0.2157, 0.3707], ["O", 0.9359, 0.8374, 0.7013], ["Sc", 0.0825, 0.5357, 0.5781], ["O", 0.171, 0.6781, 0.9603], ["Al", 0.9859, 0.7896, 0.3442], ["O", 0.9049, 0.8831, 0.1088], ["O", 0.0395, 0.6714, 0.4426], ["O", 0.3973, 0.6188, 0.0662], ["Sc", 0.828, 0.3186, 0.4385], ["O", 0.7119, 0.4666, 0.4751], ["Al", 0.6419, 0.2829, 0.1459], ["O", 0.3088, 0.2586, 0.1601], ["O", 0.308, 0.0706, 0.0228], ["Sc", 0.536, 0.0126, 0.7887], ["O", 0.3847, 0.2778, 0.8515], ["Al", 0.3925, 0.2162, 0.2959], ["Sc", 0.7991, 0.0393, 0.0595], ["Sc", 0.8482, 0.5985, 0.439], ["Sc", 0.6211, 0.0636, 0.3388], ["Sc", 0.2944, 0.9365, 0.6033], ["O", 0.9713, 0.1074, 0.043], ["O", 0.5846, 0.6759, 0.6904], ["Sc", 0.1922, 0.3384, 0.8217], ["O", 0.7669, 0.2157, 0.0841], ["O", 0.1417, 0.1883, 0.8932], ["O", 0.5379, 0.4337, 0.7388], ["O", 0.8118, 0.2854, 0.6126], ["O", 0.932, 0.0746, 0.6693], ["O", 0.694, 0.3875, 0.2507], ["O", 0.4266, 0.3521, 0.3748], ["Sc", 0.463, 0.4698, 0.9104], ["O", 0.3498, 0.6891, 0.3185], ["O", 0.5383, 0.1816, 0.2139], ["O", 0.7625, 0.6801, 0.563], ["O", 0.604, 0.5809, 0.9401], ["Sc", 0.7061, 0.8173, 0.2307], ["Sc", 0.5019, 0.9212, 0.0346], ["Sc", 0.4058, 0.6466, 0.6421], ["O", 0.5804, 0.1513, 0.681], ["Sc", 0.9532, 0.0689, 0.2958], ["O", 0.168, 0.5218, 0.1693], ["O", 0.9735, 0.9317, 0.4118], ["O", 0.9743, 0.2039, 0.4088], ["O", 0.4965, 0.8308, 0.1977], ["Sc", 0.6825, 0.5306, 0.0948], ["O", 0.4017, 0.0609, 0.3536], ["Sc", 0.751, 0.1204, 0.62], ["Sc", 0.4172, 0.857, 0.3714], ["O", 0.0468, 0.4431, 0.9357], ["O", 0.9481, 0.4509, 0.4724], ["O", 0.1134, 0.9325, 0.9058], ["O", 0.0905, 0.763, 0.2286], ["Sc", 0.1821, 0.63, 0.3145], ["Al", 0.328, 0.6998, 0.9528], ["O", 0.2779, 0.4547, 0.933], ["Sc", 0.1822, 0.3581, 0.2501], ["Sc", 0.92, 0.3071, 0.0241], ["Al", 0.4506, 0.676, 0.1978], ["O", 0.3328, 0.8518, 0.9817], ["O", 0.5462, 0.3603, 0.0429], ["O", 0.5415, 0.0811, 0.9545], ["Sc", 0.1484, 0.1453, 0.0852], ["Sc", 0.0706, 0.7614, 0.7941], ["O", 0.8249, 0.4776, 0.7466], ["Sc", 0.0226, 0.9481, 0.5857], ["O", 0.6092, 0.8869, 0.3985], ["O", 0.2596, 0.5535, 0.6043], ["O", 0.437, 0.8177, 0.561], ["Sc", 0.9846, 0.0891, 0.8546], ["Al", 0.8093, 0.792, 0.0053], ["O", 0.1972, 0.4591, 0.4079], ["O", 0.3516, 0.0031, 0.7674], ["Al", 0.9075, 0.3425, 0.7212], ["O", 0.4712, 0.5289, 0.515], ["O", 0.4052, 0.6489, 0.8263], ["O", 0.6821, 0.8939, 0.0615], ["Sc", 0.4252, 0.2097, 0.0142], ["Al", 0.8035, 0.8752, 0.7728], ["Sc", 0.1293, 0.2448, 0.5205], ["Al", 0.1616, 0.5247, 0.0111], ["Al", 0.5884, 0.7068, 0.8469], ["Al", 0.2279, 0.05, 0.3724], ["O", 0.1657, 0.8455, 0.6641], ["O", 0.9524, 0.729, 0.9469], ["O", 0.5784, 0.6018, 0.2487], ["Sc", 0.6775, 0.5208, 0.6492], ["Al", 0.3335, 0.4386, 0.4977], ["O", 0.5377, 0.8539, 0.8718], ["O", 0.0556, 0.2906, 0.1532], ["Sc", 0.635, 0.8028, 0.5623], ["O", 0.757, 0.6867, 0.1105], ["O", 0.0638, 0.3509, 0.6709], ["O", 0.8279, 0.4623, 0.0187], ["O", 0.6919, 0.935, 0.6739], ["Al", 0.2682, 0.9752, 0.9031], ["Sc", 0.5691, 0.4673, 0.3662], ["O", 0.9028, 0.2523, 0.8498], ["O", 0.0343, 0.6016, 0.7362], ["O", 0.8308, 0.9817, 0.8853], ["Sc", 0.0641, 0.8237, 0.06], ["O", 0.7695, 0.0171, 0.2502], ["O", 0.1277, 0.0433, 0.2424], ["Sc", 0.4595, 0.2837, 0.6934], ["Sc", 0.9087, 0.5569, 0.8842], ["O", 0.254, 0.8997, 0.4212], ["O", 0.304, 0.3132, 0.6], ["O", 0.1703, 0.0703, 0.5408], ["O", 0.7124, 0.1582, 0.4495], ["O", 0.748, 0.7511, 0.8568]]}, "structure_after_r2scan": {"lattice_angstrom": [[10.977, 0.047, -0.056], [0.047, 11.417, 0.14], [-0.056, 0.14, 10.981]], "sites_fractional": [["O", 0.8416, 0.7475, 0.3302], ["O", 0.2307, 0.216, 0.3771], ["O", 0.9334, 0.8469, 0.7005], ["Sc", 0.08, 0.5303, 0.5757], ["O", 0.1687, 0.6748, 0.9531], ["Al", 0.9923, 0.7931, 0.3469], ["O", 0.902, 0.8831, 0.0985], ["O", 0.0426, 0.6692, 0.4414], ["O", 0.3961, 0.6186, 0.0654], ["Sc", 0.8252, 0.3236, 0.4293], ["O", 0.7126, 0.4707, 0.479], ["Al", 0.6472, 0.2852, 0.154], ["O", 0.308, 0.2567, 0.1616], ["O", 0.3148, 0.0666, 0.0245], ["Sc", 0.5432, 0.0156, 0.7923], ["O", 0.3911, 0.2766, 0.8599], ["Al", 0.3915, 0.2163, 0.3033], ["Sc", 0.7895, 0.0414, 0.0498], ["Sc", 0.8465, 0.6003, 0.4331], ["Sc", 0.6202, 0.0638, 0.3422], ["Sc", 0.3008, 0.9327, 0.6049], ["O", 0.97, 0.1045, 0.0462], ["O", 0.583, 0.6768, 0.6879], ["Sc", 0.2012, 0.337, 0.8131], ["O", 0.7668, 0.2157, 0.0859], ["O", 0.1441, 0.19, 0.8912], ["O", 0.5367, 0.4368, 0.7432], ["O", 0.8122, 0.2879, 0.6089], ["O", 0.949, 0.0852, 0.6624], ["O", 0.7041, 0.3745, 0.2681], ["O", 0.4268, 0.3432, 0.3879], ["Sc", 0.4655, 0.4711, 0.9139], ["O", 0.3472, 0.6871, 0.3195], ["O", 0.5383, 0.1857, 0.2163], ["O", 0.7641, 0.678, 0.5618], ["O", 0.6078, 0.5842, 0.9369], ["Sc", 0.7101, 0.8289, 0.2328], ["Sc", 0.4958, 0.9187, 0.0361], ["Sc", 0.4022, 0.6439, 0.6389], ["O", 0.5867, 0.1556, 0.6881], ["Sc", 0.9525, 0.0734, 0.2882], ["O", 0.1651, 0.5168, 0.164], ["O", 0.9775, 0.934, 0.4081], ["O", 0.9741, 0.2048, 0.4048], ["O", 0.4992, 0.8204, 0.1968], ["Sc", 0.6823, 0.5334, 0.0966], ["O", 0.4033, 0.0626, 0.3574], ["Sc", 0.7585, 0.1257, 0.624], ["Sc", 0.4138, 0.851, 0.3686], ["O", 0.0456, 0.4418, 0.9291], ["O", 0.9483, 0.4522, 0.4597], ["O", 0.1098, 0.9375, 0.9019], ["O", 0.0926, 0.7645, 0.2264], ["Sc", 0.1794, 0.6236, 0.3085], ["Al", 0.326, 0.7027, 0.9514], ["O", 0.2795, 0.4565, 0.9236], ["Sc", 0.179, 0.356, 0.2515], ["Sc", 0.918, 0.3071, 0.023], ["Al", 0.4507, 0.6706, 0.1995], ["O", 0.3237, 0.85, 0.9843], ["O", 0.5505, 0.3666, 0.0512], ["O", 0.5512, 0.0777, 0.9627], ["Sc", 0.1514, 0.1468, 0.0845], ["Sc", 0.0676, 0.7569, 0.7893], ["O", 0.823, 0.4745, 0.748], ["Sc", 0.0275, 0.9503, 0.5844], ["O", 0.6088, 0.8875, 0.3947], ["O", 0.2579, 0.5439, 0.6126], ["O", 0.4371, 0.8123, 0.5564], ["Sc", 0.9868, 0.0923, 0.8533], ["Al", 0.8053, 0.7865, 0.0079], ["O", 0.1992, 0.4597, 0.4073], ["O", 0.355, 0.0057, 0.7677], ["Al", 0.9051, 0.3434, 0.7215], ["O", 0.4687, 0.5241, 0.5167], ["O", 0.4056, 0.6566, 0.8248], ["O", 0.6805, 0.8931, 0.0579], ["Sc", 0.4336, 0.2049, 0.023], ["Al", 0.7997, 0.8821, 0.7724], ["Sc", 0.1184, 0.2341, 0.5262], ["Al", 0.1618, 0.5224, 0.0029], ["Al", 0.5818, 0.7109, 0.8448], ["Al", 0.2301, 0.0521, 0.376], ["O", 0.1704, 0.8418, 0.6646], ["O", 0.9489, 0.7242, 0.9472], ["O", 0.5732, 0.5849, 0.2493], ["Sc", 0.6756, 0.5249, 0.6496], ["Al", 0.3308, 0.4338, 0.5058], ["O", 0.5313, 0.8553, 0.8718], ["O", 0.0544, 0.2872, 0.1517], ["Sc", 0.6377, 0.8027, 0.5606], ["O", 0.7518, 0.6874, 0.1183], ["O", 0.0611, 0.3521, 0.6684], ["O", 0.8297, 0.4629, 0.0253], ["O", 0.6874, 0.9374, 0.6669], ["Al", 0.2668, 0.977, 0.9027], ["Sc", 0.5667, 0.4582, 0.3726], ["O", 0.8985, 0.2505, 0.8491], ["O", 0.0256, 0.6054, 0.7293], ["O", 0.8183, 0.001, 0.8688], ["Sc", 0.0636, 0.8223, 0.0545], ["O", 0.7668, 0.0159, 0.2458], ["O", 0.1303, 0.0485, 0.2441], ["Sc", 0.4663, 0.286, 0.7003], ["Sc", 0.9071, 0.5559, 0.8832], ["O", 0.2535, 0.9017, 0.4193], ["O", 0.3013, 0.3126, 0.6152], ["O", 0.1767, 0.0658, 0.5425], ["O", 0.7165, 0.1548, 0.4499], ["O", 0.7432, 0.7605, 0.8559]]}, "run_times": ["r²SCAN and HSE06 on the channel's crystal in our DFT code (8 atoms): 59 s on 16 vCPUs (AMD EPYC).", "melt and quench of the insulator on the channel with PET-MAD, 10 runs (300 atoms): 729 to 1,687 s each on 16 vCPUs (AMD EPYC, Intel Xeon).", "r²SCAN relaxation of the stack in our DFT code, 10 runs (300 atoms): 378 to 933 s each on 16 vCPUs (AMD EPYC, Intel Xeon).", "melt, quench and vibrations of the glass with PET-MAD, on its energy's gradient, 6 runs (110 atoms): 1,768 to 1,846 s each on 4 vCPUs (Intel Xeon).", "r²SCAN relaxation of the glass in our DFT code, 6 runs (110 atoms): 106 to 324 s each on 16 vCPUs (AMD EPYC, Intel Xeon).", "levels of the glass in our DFT code, once with HSE06 and twice with dielectric-dependent PBE0, 6 runs (110 atoms): 231 to 377 s each on 16 vCPUs (AMD EPYC, Intel Xeon)."]}